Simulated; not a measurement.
{"formula": "La2CuFeO6", "space_group": "C2/m", "property": "infrared spectrum", "method": {"name": "r²SCAN+U (U = 2.5 eV on Fe), from the harmonic vibrations at Γ and the Born charges, with those charges from Berry phases, and with the electronic permittivity in HSE06", "program": "dft", "known_error": "In our tests of r²SCAN on 200 measured infrared and Raman lines of 41 crystals, half of the frequencies were within 1.6% and nine in ten within 7%, soft ones worst, but no intensity was compared with a measurement; none of those tests was on a magnet."}, "notes": ["In our tests HSE06's electronic permittivity was 5% below the measured one in MnO, and 7 to 25% below PBEsol+U's in four oxides.", "By symmetry, the optical modes are 7Ag + 5Bg, seen in Raman spectra alone; and 6Au + 9Bu, seen in infrared spectra alone.", "Only a few kinds of bond are examined in naming a mode's motion, so it may also stretch others.", "The lines are at their harmonic, transverse frequencies. Stability away from Γ wasn't calculated. Intensities are areas, averaged over directions and for a mole of the formula as it's written. A relative one has the largest as 100, and is null where symmetry forbids the line. Brackets give the direction of the field that is absorbed. Only the main shares of the kinetic energy are given.", "The remaining notes are on the crystal's structure and ground state.", "r²SCAN+U can choose the wrong magnetic order, or give one to a crystal that really has none."], "caution": "Some of these results are doubtful; see the notes after them.", "structure": {"cell": {"a": 9.537, "b": 5.476, "c": 5.555, "beta": 125.58}, "sites": [["La", "4i", 0.2506, 0, 0.7562], ["Cu", "2a", 0, 0, 0], ["Fe", "2d", 0, 0.5, 0.5], ["O", "4i", 0.251, 0, 0.3234], ["O", "8j", 0.0394, 0.2506, 0.7882]], "relaxed_in": "r²SCAN+U (U = 2.5 eV on Fe)", "starting_structure": "a calculated one from the Alexandria database"}, "values": {"infrared_active_lines": 15, "strongest_line_cm-1": 332, "its_intensity_km_per_mol": 1812, "total_intensity_km_per_mol": 10653, "highest_polar_longitudinal_frequency_cm-1": 642, "lines": [{"frequency_cm-1": 72, "symmetry": "Bg", "relative_intensity": null, "raman_active": true, "kinetic_energy": "O 100%"}, {"frequency_cm-1": 89, "symmetry": "Bg", "relative_intensity": null, "raman_active": true, "kinetic_energy": "O 69%, La 31%"}, {"frequency_cm-1": 132, "symmetry": "Au (∥ b)", "relative_intensity": 41, "raman_active": false, "kinetic_energy": "La 41%, O 37%"}, {"frequency_cm-1": 135, "symmetry": "Ag", "relative_intensity": null, "raman_active": true, "kinetic_energy": "La 100%"}, {"frequency_cm-1": 143, "symmetry": "Bg", "relative_intensity": null, "raman_active": true, "kinetic_energy": "La 68%, O 32%"}, {"frequency_cm-1": 150, "symmetry": "Ag", "relative_intensity": null, "raman_active": true, "kinetic_energy": "La 97%"}, {"frequency_cm-1": 153, "symmetry": "Bu (⊥ b)", "relative_intensity": 33, "raman_active": false, "kinetic_energy": "La 43%, O 27%, Cu 19%"}, {"frequency_cm-1": 171, "symmetry": "Bu (⊥ b)", "relative_intensity": 30, "raman_active": false, "kinetic_energy": "La 43%, Cu 22%, O 21%"}, {"frequency_cm-1": 235, "symmetry": "Au (∥ b)", "relative_intensity": 0, "raman_active": false, "kinetic_energy": "O 91%"}, {"frequency_cm-1": 264, "symmetry": "Ag", "relative_intensity": null, "raman_active": true, "kinetic_energy": "O 97%"}, {"frequency_cm-1": 267, "symmetry": "Au (∥ b)", "relative_intensity": 0, "raman_active": false, "kinetic_energy": "O 98%"}, {"frequency_cm-1": 298, "symmetry": "Bu (⊥ b)", "relative_intensity": 55, "raman_active": false, "kinetic_energy": "Fe 52%, O 28%, Cu 20%"}, {"frequency_cm-1": 302, "symmetry": "Bu (⊥ b)", "relative_intensity": 14, "raman_active": false, "kinetic_energy": "Cu 51%, Fe 41%"}, {"frequency_cm-1": 311, "symmetry": "Au (∥ b)", "relative_intensity": 2, "raman_active": false, "kinetic_energy": "Cu 59%, Fe 34%"}, {"frequency_cm-1": 312, "symmetry": "Au (∥ b)", "relative_intensity": 80, "raman_active": false, "kinetic_energy": "O 55%, Fe 40%"}, {"frequency_cm-1": 321, "symmetry": "Bu (⊥ b)", "relative_intensity": 48, "raman_active": false, "kinetic_energy": "Fe 42%, O 29%, Cu 29%"}, {"frequency_cm-1": 332, "symmetry": "Bu (⊥ b)", "relative_intensity": 100, "raman_active": false, "kinetic_energy": "O 62%, Cu 26%"}, {"frequency_cm-1": 368, "symmetry": "Bu (⊥ b)", "relative_intensity": 31, "raman_active": false, "kinetic_energy": "O 96%"}, {"frequency_cm-1": 378, "symmetry": "Bg", "relative_intensity": null, "raman_active": true, "kinetic_energy": "O 99%"}, {"frequency_cm-1": 397, "symmetry": "Ag", "relative_intensity": null, "raman_active": true, "kinetic_energy": "O 100%"}, {"frequency_cm-1": 421, "symmetry": "Ag", "relative_intensity": null, "raman_active": true, "kinetic_energy": "O 100%"}, {"frequency_cm-1": 445, "symmetry": "Bg", "relative_intensity": null, "raman_active": true, "kinetic_energy": "O 100%", "motion": "stretches Cu–O and Fe–O"}, {"frequency_cm-1": 446, "symmetry": "Ag", "relative_intensity": null, "raman_active": true, "kinetic_energy": "O 100%", "motion": "stretches Cu–O and Fe–O"}, {"frequency_cm-1": 545, "symmetry": "Bu (⊥ b)", "relative_intensity": 49, "raman_active": false, "kinetic_energy": "O 95%", "motion": "stretches Cu–O and Fe–O"}, {"frequency_cm-1": 547, "symmetry": "Au (∥ b)", "relative_intensity": 61, "raman_active": false, "kinetic_energy": "O 93%", "motion": "stretches Cu–O and Fe–O"}, {"frequency_cm-1": 579, "symmetry": "Bu (⊥ b)", "relative_intensity": 42, "raman_active": false, "kinetic_energy": "O 95%", "motion": "stretches Cu–O and Fe–O"}, {"frequency_cm-1": 620, "symmetry": "Ag", "relative_intensity": null, "raman_active": true, "kinetic_energy": "O 100%", "motion": "stretches Cu–O and Fe–O"}]}, "ground_state": {"method": "r²SCAN+U", "program": "dft", "energy_above_hull_meV_per_atom": 0, "magnetic_order": "ferrimagnetic"}, "notes_on_the_results": {"notes": ["The second strongest line, at 312 cm⁻¹, is 80% as strong as the strongest, so a small error could make them change places.", "The Born charges, as means over directions and each element's atoms, are 4.32 for La, 2.62 for Cu, 4.77 for Fe and −2.67 for O. A line's dipole needn't follow from the mean Born charges, since their principal values run from −3.58 to −2.01 for O.", "The remaining notes are on the crystal's structure and ground state.", "The crystal has moments on Cu, which has no U, and in our tests on such compounds the gap in r²SCAN+U was typically a third of HSE06's."]}, "run_times": {"this_property": ["r²SCAN+U finite-difference Γ-point phonons with their ground state (10 atoms, 192 k-points, spin-polarised): 3.4 min on 16 vCPUs (Intel Xeon).", "r²SCAN+U single point with Berry-phase polarisation, 19 runs (10 atoms, 7×7×7 k-mesh, spin-polarised): 9 to 90 s each on 16 vCPUs, summing to 7.4 min.", "HSE06 single point (10 atoms, 4×4×4 k-mesh, spin-polarised): 30 s on 16 vCPUs (Intel Xeon).", "HSE06 DFPT permittivity and Born charges with their ground state (10 atoms, 4×4×4 k-mesh, further k-points of its own for the field's response, spin-polarised): 9.2 min on 16 vCPUs (AMD EPYC).", "Together these used 5.5 vCPU-hours."]}}